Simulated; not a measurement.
{"series": "Core levels after adsorption of MoO2Cl2 on the metals, nitrides and oxides that meet in selective deposition", "what_changes": "the surface", "about": "These values are gathered from the members' own records, and the series may have further members that aren't given here. A pair of members is compared in the methods that have both. The methods disagree on it if two put it in opposite orders, each by more than any stated margin, and it's otherwise too close to tell if one is within that margin. Signs are counted likewise. A percentage is null where the mean size is within the margin. Agreement between methods doesn't show that they're right.", "quantities": [{"quantity": "Mo 3d5/2 binding energy from the Fermi level, in eV", "methods_and_checks": ["Plane-wave PAW DFT in VASP 6.6.1, as the difference of total energies with and without a core hole, corrected on a surface for the hole's periodic images. Each functional takes the same structure, which r²SCAN+rVV10 in our DFT code relaxed, mostly from a learned potential's proposal. Each element's binding energies are tied to one measured line, so the functionals' agreement on their size shows little, and it's their changes between members that test them. The runs have a frozen core, and on our test molecules r²SCAN's 2p shifts of Al, Si, P and S were on average 6 to 7% larger than all-electron PySCF's, by up to 0.6 eV, and some metals' were off by as large a share or more. A small shift whose initial- and final-state parts nearly cancel can be off by a larger one. A member with unlike atoms of an element gives the sort that its note names. Unless the quantity names an element, that atom can be of another element from one member to the next, as the one that binds comes first. Outside metals each face has its own zero, its vacuum level, so a change of binding energy between faces includes that of their potentials, and spectra wouldn't show it as it stands. Members can differ in their site and coverage, and their own records have the known errors."], "members": [{"member": "bare Cu(111)", "note": "3d5/2 of Mo in MoO2Cl2, bonded to 2 O and 2 Cl, and to 2 Cu of the surface; its own record has a doubt; its sort is unchecked against measurements", "r²SCAN": 229.57, "RPBE": 229.39, "PBEsol": 229.38}, {"member": "bare Co(0001)", "note": "3d5/2 of Mo in MoO2Cl2, bonded to 2 O and 2 Cl, and to Co of the surface; its own record has a doubt; its sort is unchecked against measurements", "r²SCAN": 229.27, "RPBE": 229.2, "PBEsol": 229.2}, {"member": "bare Ru(0001)", "note": "3d5/2 of Mo in MoO2Cl2, bonded to 2 O and 2 Cl, and to Ru of the surface; its own record has a doubt; its sort is unchecked against measurements", "r²SCAN": 229.06, "RPBE": 228.92, "PBEsol": 228.9}, {"member": "Ru(0001), with a quarter layer of O in hcp hollows (2×2)", "note": "3d5/2 of Mo in MoO2Cl2, bonded to 2 O and 2 Cl, and to O of the surface; its own record has a doubt; its sort is unchecked against measurements", "r²SCAN": 229.53, "RPBE": 229.33, "PBEsol": 229.3}, {"member": "bare Mo(110)", "note": "3d5/2 of Mo in MoO2Cl2, bonded to 2 O and 2 Cl, and to 2 Mo of the surface; its own record has a doubt; its sort is unchecked against measurements", "r²SCAN": 228.24, "RPBE": 228.21, "PBEsol": 228.22}, {"member": "Mo(110), with half a layer of O in threefold hollows (2×1)", "note": "3d5/2 of Mo in MoO2Cl2, bonded to 2 O and 2 Cl, and to O and Mo of the surface; its own record has a doubt; its sort is unchecked against measurements", "r²SCAN": 229.84, "RPBE": 229.65, "PBEsol": 229.63}, {"member": "bare W(110)", "note": "3d5/2 of Mo in MoO2Cl2, bonded to 2 O and 2 Cl, and to 2 W of the surface; its own record has a doubt; its sort is unchecked against measurements", "r²SCAN": 228.17, "RPBE": 228.11, "PBEsol": 228.13}, {"member": "bare TiN(100)", "note": "3d5/2 of Mo in MoO2Cl2, bonded to 2 O and 2 Cl, and to N of the surface; its sort is unchecked against measurements", "r²SCAN": 229.16, "RPBE": 229.1, "PBEsol": 229.11}], "agreement": {"margin": 0.1, "all methods": {"on_each_member's_sign": {"agree": 8, "disagree": 0}, "on_each_pair's_order": {"agree": 23, "disagree": 0, "too_close_to_tell": 5}}, "RPBE against r²SCAN": {"on_each_member's_sign": {"agree": 8, "disagree": 0}, "on_each_pair's_order": {"agree": 24, "disagree": 0, "too_close_to_tell": 4}, "mean_difference": -0.116, "mean_absolute_difference_as_percent_of_the_mean_size": 0.1, "mean_absolute_difference_in_changes_between_members_as_percent_of_their_mean_size": 11.4}, "PBEsol against r²SCAN": {"on_each_member's_sign": {"agree": 8, "disagree": 0}, "on_each_pair's_order": {"agree": 23, "disagree": 0, "too_close_to_tell": 5}, "mean_difference": -0.121, "mean_absolute_difference_as_percent_of_the_mean_size": 0.1, "mean_absolute_difference_in_changes_between_members_as_percent_of_their_mean_size": 14.2}}}, {"quantity": "shift from free MoO2Cl2's Mo bonded to 2 O and 2 Cl, in eV", "methods_and_checks": ["Plane-wave PAW DFT in VASP 6.6.1, as the difference of total energies with and without a core hole, corrected on a surface for the hole's periodic images. Each functional takes the same structure, which r²SCAN+rVV10 in our DFT code relaxed, mostly from a learned potential's proposal. Each element's binding energies are tied to one measured line, so the functionals' agreement on their size shows little, and it's their changes between members that test them. The runs have a frozen core, and on our test molecules r²SCAN's 2p shifts of Al, Si, P and S were on average 6 to 7% larger than all-electron PySCF's, by up to 0.6 eV, and some metals' were off by as large a share or more. A small shift whose initial- and final-state parts nearly cancel can be off by a larger one. A member with unlike atoms of an element gives the sort that its note names. Unless the quantity names an element, that atom can be of another element from one member to the next, as the one that binds comes first. Outside metals each face has its own zero, its vacuum level, so a change of binding energy between faces includes that of their potentials, and spectra wouldn't show it as it stands. Members can differ in their site and coverage, and their own records have the known errors."], "members": [{"member": "bare Cu(111)", "note": "3d5/2 of Mo in MoO2Cl2, bonded to 2 O and 2 Cl, and to 2 Cu of the surface; counted from free MoO2Cl2's Mo bonded to 2 O and 2 Cl; its own record has a doubt; its sort is unchecked against measurements", "r²SCAN": -5.19, "RPBE": -5.15, "PBEsol": -4.84}, {"member": "bare Co(0001)", "note": "3d5/2 of Mo in MoO2Cl2, bonded to 2 O and 2 Cl, and to Co of the surface; counted from free MoO2Cl2's Mo bonded to 2 O and 2 Cl; its own record has a doubt; its sort is unchecked against measurements", "r²SCAN": -5.33, "RPBE": -5.17, "PBEsol": -4.84}, {"member": "bare Ru(0001)", "note": "3d5/2 of Mo in MoO2Cl2, bonded to 2 O and 2 Cl, and to Ru of the surface; counted from free MoO2Cl2's Mo bonded to 2 O and 2 Cl; its own record has a doubt; its sort is unchecked against measurements", "r²SCAN": -5.5, "RPBE": -5.36, "PBEsol": -5.07}, {"member": "Ru(0001), with a quarter layer of O in hcp hollows (2×2)", "note": "3d5/2 of Mo in MoO2Cl2, bonded to 2 O and 2 Cl, and to O of the surface; counted from free MoO2Cl2's Mo bonded to 2 O and 2 Cl; its own record has a doubt; its sort is unchecked against measurements", "r²SCAN": -4.87, "RPBE": -4.8, "PBEsol": -4.54}, {"member": "bare Mo(110)", "note": "3d5/2 of Mo in MoO2Cl2, bonded to 2 O and 2 Cl, and to 2 Mo of the surface; counted from free MoO2Cl2's Mo bonded to 2 O and 2 Cl; its own record has a doubt; its sort is unchecked against measurements", "r²SCAN": -6.74, "RPBE": -6.5, "PBEsol": -6.18}, {"member": "Mo(110), with half a layer of O in threefold hollows (2×1)", "note": "3d5/2 of Mo in MoO2Cl2, bonded to 2 O and 2 Cl, and to O and Mo of the surface; counted from free MoO2Cl2's Mo bonded to 2 O and 2 Cl; its own record has a doubt; its sort is unchecked against measurements", "r²SCAN": -4.68, "RPBE": -4.6, "PBEsol": -4.35}, {"member": "bare W(110)", "note": "3d5/2 of Mo in MoO2Cl2, bonded to 2 O and 2 Cl, and to 2 W of the surface; counted from free MoO2Cl2's Mo bonded to 2 O and 2 Cl; its own record has a doubt; its sort is unchecked against measurements", "r²SCAN": -6.52, "RPBE": -6.36, "PBEsol": -6.1}, {"member": "bare TiN(100)", "note": "3d5/2 of Mo in MoO2Cl2, bonded to 2 O and 2 Cl, and to N of the surface; counted from free MoO2Cl2's Mo bonded to 2 O and 2 Cl; its sort is unchecked against measurements", "r²SCAN": -7.75, "RPBE": -7.42, "PBEsol": -7.12}, {"member": "hydroxylated monoclinic HfO₂(-111), with 2.3 terminal OH and 2.3 bridging OH per nm²", "note": "3d5/2 of Mo in MoO2Cl2, bonded to 2 O and 2 Cl, and to 2 O of the surface; counted from free MoO2Cl2's Mo bonded to 2 O and 2 Cl; its own record has a doubt; its sort is unchecked against measurements. Its energy was slow to settle, probably as electrons drifted into a level that the hole pulls down, so every functional's value may include some or all of that transfer.", "r²SCAN": -2.09, "HSE06": -1.95, "PBEsol": -2.14}], "agreement": {"margin": 0.1, "all methods": {"on_each_member's_sign": {"agree": 9, "disagree": 0}, "on_each_pair's_order": {"agree": 34, "disagree": 0, "too_close_to_tell": 2}}, "PBEsol against r²SCAN": {"on_each_member's_sign": {"agree": 9, "disagree": 0}, "on_each_pair's_order": {"agree": 34, "disagree": 0, "too_close_to_tell": 2}, "mean_difference": 0.388, "mean_absolute_difference_as_percent_of_the_mean_size": 7.4, "mean_absolute_difference_in_changes_between_members_as_percent_of_their_mean_size": 11.7}, "RPBE against r²SCAN": {"on_each_member's_sign": {"agree": 8, "disagree": 0}, "on_each_pair's_order": {"agree": 27, "disagree": 0, "too_close_to_tell": 1}, "mean_difference": 0.152, "mean_absolute_difference_as_percent_of_the_mean_size": 2.6, "mean_absolute_difference_in_changes_between_members_as_percent_of_their_mean_size": 9.0}}}, {"quantity": "Cl 2p3/2 binding energy from the Fermi level, in eV", "methods_and_checks": ["Plane-wave PAW DFT in VASP 6.6.1, as the difference of total energies with and without a core hole, corrected on a surface for the hole's periodic images. Each functional takes the same structure, which r²SCAN+rVV10 in our DFT code relaxed, mostly from a learned potential's proposal. Each element's binding energies are tied to one measured line, so the functionals' agreement on their size shows little, and it's their changes between members that test them. The runs have a frozen core, and on our test molecules r²SCAN's 2p shifts of Al, Si, P and S were on average 6 to 7% larger than all-electron PySCF's, by up to 0.6 eV, and some metals' were off by as large a share or more. A small shift whose initial- and final-state parts nearly cancel can be off by a larger one. A member with unlike atoms of an element gives the sort that its note names. Unless the quantity names an element, that atom can be of another element from one member to the next, as the one that binds comes first. Outside metals each face has its own zero, its vacuum level, so a change of binding energy between faces includes that of their potentials, and spectra wouldn't show it as it stands. Members can differ in their site and coverage, and their own records have the known errors."], "members": [{"member": "bare Cu(111)", "note": "2p3/2 of Cl in MoO2Cl2, bonded to Mo, and to 2 Cu of the surface; its own record has a doubt; its sort is unchecked against measurements", "r²SCAN": 198.18, "RPBE": 198.23, "PBEsol": 198.26}, {"member": "bare Co(0001)", "note": "2p3/2 of Cl in MoO2Cl2, bonded to Mo, and to 2 Co of the surface; its own record has a doubt; its sort is unchecked against measurements", "r²SCAN": 198.7, "RPBE": 198.71, "PBEsol": 198.74}, {"member": "bare Ru(0001)", "note": "2p3/2 of Cl in MoO2Cl2, bonded to Mo, and to 2 Ru of the surface; its own record has a doubt; its sort is unchecked against measurements", "r²SCAN": 198.74, "RPBE": 198.78, "PBEsol": 198.84}, {"member": "Ru(0001), with a quarter layer of O in hcp hollows (2×2)", "note": "2p3/2 of Cl in MoO2Cl2, bonded to Mo, and to Ru of the surface; its sort is unchecked against measurements", "r²SCAN": 198.37, "RPBE": 198.41, "PBEsol": 198.44}, {"member": "bare Mo(110)", "note": "2p3/2 of Cl in MoO2Cl2, bonded to Mo, and to 2 Mo of the surface; its own record has a doubt; its sort is unchecked against measurements", "r²SCAN": 199.25, "RPBE": 199.28, "PBEsol": 199.31}, {"member": "Mo(110), with half a layer of O in threefold hollows (2×1)", "note": "2p3/2 of Cl in MoO2Cl2, bonded to Mo; its own record has a doubt; its sort is unchecked against measurements", "r²SCAN": 197.91, "RPBE": 198.01, "PBEsol": 198.04}, {"member": "bare W(110)", "note": "2p3/2 of Cl in MoO2Cl2, bonded to Mo, and to 2 W of the surface; its own record has a doubt; its sort is unchecked against measurements", "r²SCAN": 199.05, "RPBE": 199.09, "PBEsol": 199.13}, {"member": "bare TiN(100)", "note": "2p3/2 of Cl in MoO2Cl2, bonded to Mo, and to Ti of the surface; its sort is unchecked against measurements", "r²SCAN": 198.96, "RPBE": 198.93, "PBEsol": 198.95}], "agreement": {"margin": 0.1, "all methods": {"on_each_member's_sign": {"agree": 8, "disagree": 0}, "on_each_pair's_order": {"agree": 26, "disagree": 0, "too_close_to_tell": 2}}, "RPBE against r²SCAN": {"on_each_member's_sign": {"agree": 8, "disagree": 0}, "on_each_pair's_order": {"agree": 26, "disagree": 0, "too_close_to_tell": 2}, "mean_difference": 0.035, "mean_absolute_difference_as_percent_of_the_mean_size": 0.0, "mean_absolute_difference_in_changes_between_members_as_percent_of_their_mean_size": 7.3}, "PBEsol against r²SCAN": {"on_each_member's_sign": {"agree": 8, "disagree": 0}, "on_each_pair's_order": {"agree": 26, "disagree": 0, "too_close_to_tell": 2}, "mean_difference": 0.0687, "mean_absolute_difference_as_percent_of_the_mean_size": 0.0, "mean_absolute_difference_in_changes_between_members_as_percent_of_their_mean_size": 8.7}}}, {"quantity": "shift from free MoO2Cl2's Cl bonded to Mo, in eV", "methods_and_checks": ["Plane-wave PAW DFT in VASP 6.6.1, as the difference of total energies with and without a core hole, corrected on a surface for the hole's periodic images. Each functional takes the same structure, which r²SCAN+rVV10 in our DFT code relaxed, mostly from a learned potential's proposal. Each element's binding energies are tied to one measured line, so the functionals' agreement on their size shows little, and it's their changes between members that test them. The runs have a frozen core, and on our test molecules r²SCAN's 2p shifts of Al, Si, P and S were on average 6 to 7% larger than all-electron PySCF's, by up to 0.6 eV, and some metals' were off by as large a share or more. A small shift whose initial- and final-state parts nearly cancel can be off by a larger one. A member with unlike atoms of an element gives the sort that its note names. Unless the quantity names an element, that atom can be of another element from one member to the next, as the one that binds comes first. Outside metals each face has its own zero, its vacuum level, so a change of binding energy between faces includes that of their potentials, and spectra wouldn't show it as it stands. Members can differ in their site and coverage, and their own records have the known errors."], "members": [{"member": "bare Cu(111)", "note": "2p3/2 of Cl in MoO2Cl2, bonded to Mo, and to 2 Cu of the surface; counted from free MoO2Cl2's Cl bonded to Mo; its own record has a doubt; its sort is unchecked against measurements", "r²SCAN": -3.51, "RPBE": -3.58, "PBEsol": -3.39}, {"member": "bare Co(0001)", "note": "2p3/2 of Cl in MoO2Cl2, bonded to Mo, and to 2 Co of the surface; counted from free MoO2Cl2's Cl bonded to Mo; its own record has a doubt; its sort is unchecked against measurements", "r²SCAN": -2.83, "RPBE": -2.94, "PBEsol": -2.72}, {"member": "bare Ru(0001)", "note": "2p3/2 of Cl in MoO2Cl2, bonded to Mo, and to 2 Ru of the surface; counted from free MoO2Cl2's Cl bonded to Mo; its own record has a doubt; its sort is unchecked against measurements", "r²SCAN": -2.76, "RPBE": -2.78, "PBEsol": -2.56}, {"member": "Ru(0001), with a quarter layer of O in hcp hollows (2×2)", "note": "2p3/2 of Cl in MoO2Cl2, bonded to Mo, and to Ru of the surface; counted from free MoO2Cl2's Cl bonded to Mo; its sort is unchecked against measurements", "r²SCAN": -2.97, "RPBE": -2.99, "PBEsol": -2.82}, {"member": "bare Mo(110)", "note": "2p3/2 of Cl in MoO2Cl2, bonded to Mo, and to 2 Mo of the surface; counted from free MoO2Cl2's Cl bonded to Mo; its own record has a doubt; its sort is unchecked against measurements", "r²SCAN": -2.66, "RPBE": -2.7, "PBEsol": -2.52}, {"member": "Mo(110), with half a layer of O in threefold hollows (2×1)", "note": "2p3/2 of Cl in MoO2Cl2, bonded to Mo; counted from free MoO2Cl2's Cl bonded to Mo; its own record has a doubt; its sort is unchecked against measurements", "r²SCAN": -3.54, "RPBE": -3.51, "PBEsol": -3.38}, {"member": "bare W(110)", "note": "2p3/2 of Cl in MoO2Cl2, bonded to Mo, and to 2 W of the surface; counted from free MoO2Cl2's Cl bonded to Mo; its own record has a doubt; its sort is unchecked against measurements", "r²SCAN": -2.58, "RPBE": -2.65, "PBEsol": -2.52}, {"member": "bare TiN(100)", "note": "2p3/2 of Cl in MoO2Cl2, bonded to Mo, and to Ti of the surface; counted from free MoO2Cl2's Cl bonded to Mo; its sort is unchecked against measurements", "r²SCAN": -4.88, "RPBE": -4.87, "PBEsol": -4.72}, {"member": "hydroxylated monoclinic HfO₂(-111), with 2.3 terminal OH and 2.3 bridging OH per nm²", "note": "2p3/2 of Cl in MoO2Cl2, bonded to Mo, and to Hf of the surface; counted from free MoO2Cl2's Cl bonded to Mo; its sort is unchecked against measurements", "r²SCAN": -2.82, "HSE06": -2.81, "PBEsol": -2.82}], "agreement": {"margin": 0.1, "all methods": {"on_each_member's_sign": {"agree": 9, "disagree": 0}, "on_each_pair's_order": {"agree": 27, "disagree": 0, "too_close_to_tell": 9}}, "PBEsol against r²SCAN": {"on_each_member's_sign": {"agree": 9, "disagree": 0}, "on_each_pair's_order": {"agree": 27, "disagree": 0, "too_close_to_tell": 9}, "mean_difference": 0.122, "mean_absolute_difference_as_percent_of_the_mean_size": 3.9, "mean_absolute_difference_in_changes_between_members_as_percent_of_their_mean_size": 9.1}, "RPBE against r²SCAN": {"on_each_member's_sign": {"agree": 8, "disagree": 0}, "on_each_pair's_order": {"agree": 23, "disagree": 0, "too_close_to_tell": 5}, "mean_difference": -0.0363, "mean_absolute_difference_as_percent_of_the_mean_size": 1.4, "mean_absolute_difference_in_changes_between_members_as_percent_of_their_mean_size": 6.8}}}, {"quantity": "O 1s binding energy from the Fermi level, in eV", "methods_and_checks": ["Plane-wave PAW DFT in VASP 6.6.1, as the difference of total energies with and without a core hole, corrected on a surface for the hole's periodic images. Each functional takes the same structure, which r²SCAN+rVV10 in our DFT code relaxed, mostly from a learned potential's proposal. Each element's binding energies are tied to one measured line, so the functionals' agreement on their size shows little, and it's their changes between members that test them. The runs have a frozen core, and on our test molecules r²SCAN's 2p shifts of Al, Si, P and S were on average 6 to 7% larger than all-electron PySCF's, by up to 0.6 eV, and some metals' were off by as large a share or more. A small shift whose initial- and final-state parts nearly cancel can be off by a larger one. A member with unlike atoms of an element gives the sort that its note names. Unless the quantity names an element, that atom can be of another element from one member to the next, as the one that binds comes first. Outside metals each face has its own zero, its vacuum level, so a change of binding energy between faces includes that of their potentials, and spectra wouldn't show it as it stands. Members can differ in their site and coverage, and their own records have the known errors."], "members": [{"member": "bare Cu(111)", "note": "1s of O in MoO2Cl2, bonded to Mo, and to 2 Cu of the surface; its own record has a doubt; its sort is unchecked against measurements", "r²SCAN": 530.18, "RPBE": 530.21, "PBEsol": 530.41}, {"member": "bare Co(0001)", "note": "1s of O in MoO2Cl2, bonded to Mo, and to 3 Co of the surface; its own record has a doubt; its sort is unchecked against measurements", "r²SCAN": 530.42, "RPBE": 530.53, "PBEsol": 530.76}, {"member": "bare Ru(0001)", "note": "1s of O in MoO2Cl2, bonded to Mo, and to Ru of the surface; its own record has a doubt; its sort is unchecked against measurements", "r²SCAN": 529.79, "RPBE": 529.86, "PBEsol": 530.04}, {"member": "Ru(0001), with a quarter layer of O in hcp hollows (2×2)", "note": "1s of O in MoO2Cl2, bonded to Mo, and to 2 Ru of the surface; its sort is unchecked against measurements", "r²SCAN": 529.8, "RPBE": 529.89, "PBEsol": 530.13}, {"member": "bare Mo(110)", "note": "1s of O in MoO2Cl2, bonded to Mo, and to Mo of the surface; its own record has a doubt; its sort is unchecked against measurements", "r²SCAN": 529.75, "RPBE": 529.82, "PBEsol": 530.01}, {"member": "Mo(110), with half a layer of O in threefold hollows (2×1)", "note": "1s of O in MoO2Cl2, bonded to Mo, and to 3 Mo of the surface; its own record has a doubt; its sort is unchecked against measurements", "r²SCAN": 530.71, "RPBE": 530.77, "PBEsol": 531.02}, {"member": "bare W(110)", "note": "1s of O in MoO2Cl2, bonded to Mo, and to 3 W of the surface; its own record has a doubt; its sort is unchecked against measurements", "r²SCAN": 531.07, "RPBE": 531.14, "PBEsol": 531.36}, {"member": "bare TiN(100)", "note": "1s of O in MoO2Cl2, bonded to Mo, and to Ti of the surface; its sort is unchecked against measurements", "r²SCAN": 529.84, "RPBE": 529.85, "PBEsol": 530.02}], "agreement": {"margin": 0.1, "all methods": {"on_each_member's_sign": {"agree": 8, "disagree": 0}, "on_each_pair's_order": {"agree": 22, "disagree": 0, "too_close_to_tell": 6}}, "RPBE against r²SCAN": {"on_each_member's_sign": {"agree": 8, "disagree": 0}, "on_each_pair's_order": {"agree": 22, "disagree": 0, "too_close_to_tell": 6}, "mean_difference": 0.0638, "mean_absolute_difference_as_percent_of_the_mean_size": 0.0, "mean_absolute_difference_in_changes_between_members_as_percent_of_their_mean_size": 6.4}, "PBEsol against r²SCAN": {"on_each_member's_sign": {"agree": 8, "disagree": 0}, "on_each_pair's_order": {"agree": 22, "disagree": 0, "too_close_to_tell": 6}, "mean_difference": 0.274, "mean_absolute_difference_as_percent_of_the_mean_size": 0.1, "mean_absolute_difference_in_changes_between_members_as_percent_of_their_mean_size": 11.4}}}, {"quantity": "shift from free MoO2Cl2's O bonded to Mo, in eV", "methods_and_checks": ["Plane-wave PAW DFT in VASP 6.6.1, as the difference of total energies with and without a core hole, corrected on a surface for the hole's periodic images. Each functional takes the same structure, which r²SCAN+rVV10 in our DFT code relaxed, mostly from a learned potential's proposal. Each element's binding energies are tied to one measured line, so the functionals' agreement on their size shows little, and it's their changes between members that test them. The runs have a frozen core, and on our test molecules r²SCAN's 2p shifts of Al, Si, P and S were on average 6 to 7% larger than all-electron PySCF's, by up to 0.6 eV, and some metals' were off by as large a share or more. A small shift whose initial- and final-state parts nearly cancel can be off by a larger one. A member with unlike atoms of an element gives the sort that its note names. Unless the quantity names an element, that atom can be of another element from one member to the next, as the one that binds comes first. Outside metals each face has its own zero, its vacuum level, so a change of binding energy between faces includes that of their potentials, and spectra wouldn't show it as it stands. Members can differ in their site and coverage, and their own records have the known errors."], "members": [{"member": "bare Cu(111)", "note": "1s of O in MoO2Cl2, bonded to Mo, and to 2 Cu of the surface; counted from free MoO2Cl2's O bonded to Mo; its own record has a doubt; its sort is unchecked against measurements", "r²SCAN": -3.36, "RPBE": -3.43, "PBEsol": -3.14}, {"member": "bare Co(0001)", "note": "1s of O in MoO2Cl2, bonded to Mo, and to 3 Co of the surface; counted from free MoO2Cl2's O bonded to Mo; its own record has a doubt; its sort is unchecked against measurements", "r²SCAN": -2.96, "RPBE": -2.93, "PBEsol": -2.6}, {"member": "bare Ru(0001)", "note": "1s of O in MoO2Cl2, bonded to Mo, and to Ru of the surface; counted from free MoO2Cl2's O bonded to Mo; its own record has a doubt; its sort is unchecked against measurements", "r²SCAN": -3.55, "RPBE": -3.52, "PBEsol": -3.25}, {"member": "Ru(0001), with a quarter layer of O in hcp hollows (2×2)", "note": "1s of O in MoO2Cl2, bonded to Mo, and to 2 Ru of the surface; counted from free MoO2Cl2's O bonded to Mo; its sort is unchecked against measurements", "r²SCAN": -3.38, "RPBE": -3.33, "PBEsol": -3.03}, {"member": "bare Mo(110)", "note": "1s of O in MoO2Cl2, bonded to Mo, and to Mo of the surface; counted from free MoO2Cl2's O bonded to Mo; its own record has a doubt; its sort is unchecked against measurements", "r²SCAN": -4.01, "RPBE": -3.99, "PBEsol": -3.72}, {"member": "Mo(110), with half a layer of O in threefold hollows (2×1)", "note": "1s of O in MoO2Cl2, bonded to Mo, and to 3 Mo of the surface; counted from free MoO2Cl2's O bonded to Mo; its own record has a doubt; its sort is unchecked against measurements", "r²SCAN": -2.59, "RPBE": -2.58, "PBEsol": -2.29}, {"member": "bare W(110)", "note": "1s of O in MoO2Cl2, bonded to Mo, and to 3 W of the surface; counted from free MoO2Cl2's O bonded to Mo; its own record has a doubt; its sort is unchecked against measurements", "r²SCAN": -2.4, "RPBE": -2.43, "PBEsol": -2.19}, {"member": "bare TiN(100)", "note": "1s of O in MoO2Cl2, bonded to Mo, and to Ti of the surface; counted from free MoO2Cl2's O bonded to Mo; its sort is unchecked against measurements", "r²SCAN": -5.84, "RPBE": -5.77, "PBEsol": -5.54}, {"member": "hydroxylated monoclinic HfO₂(-111), with 2.3 terminal OH and 2.3 bridging OH per nm²", "note": "1s of O in MoO2Cl2, bonded to Mo, and to Hf of the surface; counted from free MoO2Cl2's O bonded to Mo; its sort is unchecked against measurements", "r²SCAN": -2.47, "HSE06": -2.48, "PBEsol": -2.47}], "agreement": {"margin": 0.1, "all methods": {"on_each_member's_sign": {"agree": 9, "disagree": 0}, "on_each_pair's_order": {"agree": 31, "disagree": 1, "too_close_to_tell": 4}}, "PBEsol against r²SCAN": {"on_each_member's_sign": {"agree": 9, "disagree": 0}, "on_each_pair's_order": {"agree": 32, "disagree": 1, "too_close_to_tell": 3}, "mean_difference": 0.259, "mean_absolute_difference_as_percent_of_the_mean_size": 7.6, "mean_absolute_difference_in_changes_between_members_as_percent_of_their_mean_size": 9.8}, "RPBE against r²SCAN": {"on_each_member's_sign": {"agree": 8, "disagree": 0}, "on_each_pair's_order": {"agree": 26, "disagree": 0, "too_close_to_tell": 2}, "mean_difference": 0.0137, "mean_absolute_difference_as_percent_of_the_mean_size": 1.1, "mean_absolute_difference_in_changes_between_members_as_percent_of_their_mean_size": 4.4}}}, {"quantity": "shift from the substrate's own line, of a surface atom that the species has changed, in eV", "methods_and_checks": ["Plane-wave PAW DFT in VASP 6.6.1, as the difference of total energies with and without a core hole, corrected on a surface for the hole's periodic images. Each functional takes the same structure, which r²SCAN+rVV10 in our DFT code relaxed, mostly from a learned potential's proposal. Each element's binding energies are tied to one measured line, so the functionals' agreement on their size shows little, and it's their changes between members that test them. The runs have a frozen core, and on our test molecules r²SCAN's 2p shifts of Al, Si, P and S were on average 6 to 7% larger than all-electron PySCF's, by up to 0.6 eV, and some metals' were off by as large a share or more. A small shift whose initial- and final-state parts nearly cancel can be off by a larger one. A member with unlike atoms of an element gives the sort that its note names. Unless the quantity names an element, that atom can be of another element from one member to the next, as the one that binds comes first. Outside metals each face has its own zero, its vacuum level, so a change of binding energy between faces includes that of their potentials, and spectra wouldn't show it as it stands. Members can differ in their site and coverage, and their own records have the known errors."], "members": [{"member": "bare Cu(111)", "note": "2p3/2 of surface Cu bonded to 9 Cu, and to O of the species; its own record has a doubt; its sort is unchecked against measurements", "r²SCAN": -0.24, "RPBE": -0.25, "PBEsol": -0.25}, {"member": "bare Co(0001)", "note": "2p3/2 of surface Co bonded to 9 Co, and to O of the species; its own record has a doubt; its sort is unchecked against measurements", "r²SCAN": -0.09, "RPBE": -0.17, "PBEsol": -0.18}, {"member": "bare Ru(0001)", "note": "3d5/2 of surface Ru bonded to 9 Ru, and to O of the species; its own record has a doubt; its sort is unchecked against measurements", "r²SCAN": -0.09, "RPBE": -0.08, "PBEsol": -0.06}, {"member": "Ru(0001), with a quarter layer of O in hcp hollows (2×2)", "note": "3d5/2 of surface Ru bonded to O and 9 Ru, and to O of the species; its sort is unchecked against measurements", "r²SCAN": 0.19, "RPBE": 0.15, "PBEsol": 0.15}, {"member": "bare Mo(110)", "note": "3d5/2 of surface Mo bonded to 10 Mo, and to O of the species; its own record has a doubt; its sort is unchecked against measurements", "r²SCAN": 0.41, "RPBE": 0.35, "PBEsol": 0.35}, {"member": "Mo(110), with half a layer of O in threefold hollows (2×1)", "note": "3d5/2 of surface Mo bonded to O and 10 Mo, and to O and Mo of the species; its own record has a doubt; its sort is unchecked against measurements", "r²SCAN": 0.03, "RPBE": 0.02, "PBEsol": 0.01}, {"member": "bare W(110)", "note": "4f7/2 of surface W bonded to 10 W, and to 2 O and Mo of the species; its own record has a doubt; its sort is unchecked against measurements", "r²SCAN": 0.23, "RPBE": 0.22, "PBEsol": 0.22}, {"member": "bare TiN(100)", "note": "2p3/2 of surface Ti bonded to 5 N, and to O of the species; its sort is unchecked against measurements", "r²SCAN": 0.44, "RPBE": 0.37, "PBEsol": 0.36}, {"member": "hydroxylated monoclinic HfO₂(-111), with 2.3 terminal OH and 2.3 bridging OH per nm²", "note": "4f7/2 of surface Hf bonded to 6 O, and to O of the species; its sort is unchecked against measurements", "r²SCAN": 0.08, "HSE06": 0.09, "PBEsol": 0.07}], "agreement": {"margin": 0.1, "all methods": {"on_each_member's_sign": {"agree": 5, "disagree": 0, "too_close_to_tell": 4}, "on_each_pair's_order": {"agree": 29, "disagree": 0, "too_close_to_tell": 7}}, "PBEsol against r²SCAN": {"on_each_member's_sign": {"agree": 5, "disagree": 0, "too_close_to_tell": 4}, "on_each_pair's_order": {"agree": 29, "disagree": 0, "too_close_to_tell": 7}, "mean_difference": -0.0322, "mean_absolute_difference_as_percent_of_the_mean_size": 19.4, "mean_absolute_difference_in_changes_between_members_as_percent_of_their_mean_size": 16.3}, "RPBE against r²SCAN": {"on_each_member's_sign": {"agree": 5, "disagree": 0, "too_close_to_tell": 3}, "on_each_pair's_order": {"agree": 23, "disagree": 0, "too_close_to_tell": 5}, "mean_difference": -0.0338, "mean_absolute_difference_as_percent_of_the_mean_size": 16.9, "mean_absolute_difference_in_changes_between_members_as_percent_of_their_mean_size": 13.2}}}]}